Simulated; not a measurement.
{"formula": "Li3Co3MnO8", "space_group": "C2/m", "property": "relaxed structure and formation energy", "method": {"name": "r²SCAN+U (U = 2.3 eV on Co and 1.7 eV on Mn)", "program": "dft", "known_error": "On oxides and halides with a U in our tests, it missed measured formation enthalpies by 0.03 eV per atom and volumes by 1% on average. Its competing phases and elements may have used any of our builds. Put on one zero, their energies agreed within 0.13 meV per atom in nine of ten, but about one magnetic run in fifty ended in another state."}, "notes": ["A learned potential took the relaxation's first steps, and DFT finished it. No distortion of lower symmetry was looked for, except any that an order of spins or orbitals brings, so the crystal may be unstable against one.", "The hull is built from a list of measured and predicted phases of these elements, in the same method. Most of those were relaxed by a learned potential and then loosely by DFT, which in a few left the potential's cell as it was.", "The energies of the metals with a U, and of O₂, F₂ and Cl₂, each have a shift that is fitted to measured formation enthalpies.", "A label such as Li1 counts that element's sites, in the structure's order.", "The formation energy is relative to bcc Li, Co's fitted energy, Mn's fitted energy and O₂'s fitted energy.", "The relaxed crystal is itself among the listed phases, one from the Materials Project.", "Its gap is called direct or indirect in the zone of the magnetic cell, which is twice as large as the crystal's primitive cell and folds its bands.", "In our tests on oxides, the gap in r²SCAN with a U missed measured ones by 0.5 eV on average, and was about as often too wide as too narrow.", "r²SCAN+U can choose the wrong magnetic order, or give one to a crystal that really has none."], "caution": "Some of these results are doubtful; see the notes after them.", "structure": {"cell": {"a": 9.728, "b": 5.602, "c": 5.702, "beta": 123.56}, "sites": [["Li", "2a", 0, 0, 0], ["Li", "4e", 0.25, 0.25, 0], ["Co", "2c", 0, 0, 0.5], ["Co", "4f", 0.25, 0.25, 0.5], ["Mn", "2d", 0, 0.5, 0.5], ["O", "4i", 0.233, 0, 0.7108], ["O", "4i", 0.2632, 0, 0.2812], ["O", "8j", 0.0125, 0.2494, 0.287]], "relaxed_in": "r²SCAN+U (U = 2.3 eV on Co and 1.7 eV on Mn)", "before_relaxation": {"source": "a calculated one from the Materials Project", "space_group": "C2/m", "cell": {"a": 10.109, "b": 5.739, "c": 5.912, "beta": 124.44}, "sites": [["Li", "2a", 0, 0, 0], ["Li", "4e", 0.25, 0.25, 0], ["Co", "2c", 0, 0, 0.5], ["Co", "4f", 0.25, 0.25, 0.5], ["Mn", "2d", 0, 0.5, 0.5], ["O", "4i", 0.2319, 0, 0.7087], ["O", "4i", 0.2656, 0, 0.27], ["O", "8j", 0.0042, 0.2482, 0.2833]]}}, "values": {"formation_energy_eV_per_atom": -1.719, "energy_above_hull_meV_per_atom": 37, "band_gap_eV": 1.9, "gap_is_direct": true, "least_direct_gap_eV": 1.9, "density_g_per_cm3": 4.88, "volume_Å3_per_atom": 8.63, "magnetic_order": "antiferromagnetic", "kind_of_order_is_decided_in_this_method": true, "net_moment_μB_per_formula_unit": 0.0, "dimensions_of_bonding": 3, "is_polar": false, "nearest_neighbours_Å": {"Co–O": 1.89, "Mn–O": 1.9, "Li–O": 2.08}, "neighbours": {"Li1 and Li2": "6 O at 2.08 to 2.14 Å [LiO₆ octahedron, angles 82 to 98°]", "Co1": "6 O (2 at 1.89 and 4 at 1.90 Å) [CoO₆ octahedron, angles 85 to 95°]", "Co2": "6 O (2 at 1.91 and 4 at 1.93 Å) [CoO₆ octahedron, angles 85 to 95°]", "Mn": "6 O (4 at 1.90 and 2 at 1.92 Å) [MnO₆ octahedron, angles 85 to 95°]", "O1": "3 Co (1 at 1.89 and 2 at 1.91 Å) and 2 Li at 2.10 Å", "O2": "1 Mn at 1.92 Å, 2 Co at 1.93 Å and 3 Li (2 at 2.08 and 1 at 2.14 Å)", "O3": "2 Co at 1.90 and 1.93 Å, 1 Mn at 1.90 Å and 2 Li at 2.10 and 2.14 Å"}, "shortest_distances_of_other_pairs_Å": {"Li–Li": 2.8, "Co–Co": 2.8, "Co–Mn": 2.8, "Li–Co": 2.85, "Li–Mn": 2.89}, "lowest_mixture_of_other_formulas": [{"formula": "LiCoO2", "space_group": "R-3m", "share_of_atoms": 0.533, "formation_energy_eV_per_atom": -1.699, "structure_is_from": "the Materials Project"}, {"formula": "LiCoMnO4", "space_group": "Imma", "share_of_atoms": 0.467, "formation_energy_eV_per_atom": -1.821, "structure_is_from": "the Materials Project"}], "energy_above_that_mixture_meV_per_atom": 37}, "notes_on_the_results": {"notes": ["Through its 6 O, Li1 shares edges with 4 Li and 6 Co, and corners with 6 Mn. Through its 6 O, Li2 shares edges with 4 Li, 4 Co and 2 Mn, and corners with 6 Co. Through its 6 O, Co1 shares edges with 6 Li, 4 Co and 2 Mn. Through its 6 O, Co2 shares edges with 4 Li, 4 Co and 2 Mn, and corners with 6 Li. Through its 6 O, Mn shares edges with 4 Li and 6 Co, and corners with 6 Li.", "Another structure of this formula, one from the Materials Project in space group R-3m, lies 4 meV per atom below the crystal, which counts as a tie, and has nearly the same volume.", "Occupations of the d shells' natural orbitals, out of 1 for each spin, with U = 2.3 eV on Co and 1.7 eV on Mn: Co1, 0.99 × 3, 0.35, 0.34 in both spins; Co2, 1.00, 0.99 × 2, 0.34, 0.32 in both spins; Mn, majority 1.00 × 2, 0.99, 0.50, 0.49 and minority 0.33, 0.32, 0.13, 0.12, 0.11."]}, "run_times": {"relaxation_and_ground_state": ["The learned potential PET-OMat, first guess at the structure, which DFT may not use (15 atoms): 14 s on 4 vCPUs (AMD EPYC).", "r²SCAN+U single point, 19 runs: from 7 s (15 atoms, 48 k-points, light settings) to 79 s (30 atoms, 24 k-points, spin-polarised, light settings) on 4 vCPUs (Intel Xeon), summing to 9.3 min.", "r²SCAN+U single point, 6 runs (spin-polarised): from 15 s (30 atoms, 64 k-points, light settings) to 8.2 min (30 atoms, 192 k-points) on 16 vCPUs (Intel Xeon), summing to 10 min.", "r²SCAN+U search for the lowest filling of the orbitals, 2 runs (15 atoms, spin-polarised, light settings): 4.0 min (16 k-points) and 5.1 min (3×3×3 k-mesh) on 4 vCPUs (Intel Xeon).", "r²SCAN+U relaxation (15 atoms, 4×4×4 k-mesh, spin-polarised, 5 steps): 16 s on 16 vCPUs (Intel Xeon).", "r²SCAN+U single point with band energies, 2 runs (30 atoms, 192 k-points, spin-polarised): 56 s (bands at 14 k-points) and 76 s (bands at 100 k-points) on 16 vCPUs (Intel Xeon).", "Together these used 4.7 vCPU-hours."]}}